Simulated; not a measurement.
{"formula": "KOH·H2O", "space_group": "P2_1/c", "property": "quasiparticle band gap", "method": {"name": "G₀W₀ from r²SCAN, without phonons or spin–orbit coupling", "program": "dft", "known_error": "In our tests on 11 crystals to which it gave over 7 eV, G₀W₀ from r²SCAN missed the measured band gap by 0.45 eV on average and by up to 0.9, and was too wide in all five oxides and too narrow in three of four fluorides."}, "notes": ["Excitons absorb light below this gap: by some tens of meV in a covalent semiconductor, by up to several tenths of an eV in an oxide, and by 1 to 4 eV where molecular ions or separate groups, such as NO₂⁻ or VO₄³⁻, hold them.", "The DFT code gives the quasiparticle levels, and our own scripts extrapolate them in plane waves and k-points and interpolate them onto a denser mesh of k-points.", "Coordinates of k are in the reciprocal axes of the conventional cell."], "caution": "Some of these results are doubtful; see the notes after them.", "values": {"band_gap_eV": 8.1, "gap_type": "indirect, but nearly direct", "valence_top_at": "zone-boundary point k = (0.5, 0, 0)", "conduction_bottom_at": "Γ", "least_direct_gap_eV": 8.13, "least_direct_gap_at": "Γ", "numerical_error_eV": 0.09, "quasiparticle_weight_at_valence_top": 0.8, "quasiparticle_weight_at_conduction_bottom": 0.88, "gap_between_the_same_states_in_r²SCAN_eV": 5.17, "gap_between_the_same_states_with_bare_exchange_eV": 14.7}, "structure": {"cell": {"a": 5.817, "b": 5.734, "c": 7.827, "beta": 109.53}, "sites": [["K", "4e", 0.2031, 0.2448, 0.4248], ["O", "4e", 0.1552, 0.7438, 0.4142], ["O", "4e", 0.4448, 0.6368, 0.7372], ["H", "4e", 0.269, 0.701, 0.5399], ["H", "4e", 0.2685, 0.7089, 0.8462], ["H", "4e", 0.488, 0.0271, 0.2469]], "relaxed_in": "r²SCAN", "starting_structure": "a calculated one from the Materials Project"}, "ground_state": {"method": "r²SCAN", "program": "dft", "energy_above_hull_meV_per_atom": 0, "band_gap_eV": 5.17, "magnetic_order": "none"}, "notes_on_the_results": {"notes": ["Other k-points, in another valley or along a flat band, lie so near an edge in energy that whether the gap is direct is too close to tell. Taken at face value, the valence band is 0.03 eV lower at Γ than at the zone-boundary point k = (0.5, 0, 0).", "On 32 k-points, with the screening and the empty bands cut off at 100 eV, G₀W₀'s gap is an unconverged 7.48 eV. Extrapolating the mesh, from 16 and 32 points, changes that by −0.01 eV. Extrapolating the basis, by runs with harder PAW files and cutoffs of up to 260 eV on a coarser mesh, and by a remainder that is fitted to higher cutoffs in small cells, changes it by +0.63 eV. The numerical error is about ±0.09 eV, mostly from the basis.", "Leaving out phonons usually makes so wide a gap wider than the real one, but G₀W₀ itself can fall short here, and the two errors then partly cancel: against measured gaps with the phonons' narrowing removed, G₀W₀ from r²SCAN was 0.3 eV too narrow in MgO and 0.9 in LiF."]}, "run_times": {"this_property": ["G₀W₀@r²SCAN quasiparticle energies with their ground state, 4 runs (24 atoms): from 18 s (2 k-points, 607 bands, 100 eV screening cutoff) to 1.7 min (16 k-points, 607 bands, 100 eV screening cutoff) on 4 vCPUs (Intel Xeon), summing to 3.6 min.", "G₀W₀@r²SCAN quasiparticle energies with their ground state, 2 runs (24 atoms): 21 s (2 k-points, 2,390 bands, 260 eV screening cutoff) and 22 s (32 k-points, 607 bands, 100 eV screening cutoff) on 16 vCPUs (AMD EPYC).", "r²SCAN single point with band energies (24 atoms, 36 k-points, bands at 10 k-points): 14 s on 4 vCPUs (Intel Xeon).", "Together these used 27 vCPU-minutes."]}}